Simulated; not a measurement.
{"material": "amorphous Ge₁₅Se₆₇Te₁₈", "nominal_atomic_percent": {"Ge": 15.0, "Se": 67.0, "Te": 18.0}, "how_its_cells_were_made": "A learned potential (a NEP) cooled 6 melts of about 100 atoms (starting temperature 1200 K) at 0.7 K/ps, under 0.3 GPa, and another, PET-MAD, annealed them. VASP, in r²SCAN+rVV10 without spin, then relaxed each glass's atoms and volume at 0 K. The melts were cooled under a load, which was chosen to bring six trial glasses near their measured densities. So fast a quench leaves more disorder than a real glass has, and the composition may really crystallise or unmix.", "cell": "Number 4 of 6. One cell's values scatter about the glass's.", "atoms_in_the_cell": {"Ge": 15, "Se": 67, "Te": 18}, "structure": {"method": "A learned potential's quench, last relaxed in r²SCAN+rVV10 by our DFT code.", "cubic_cell_side_angstrom": 14.744, "positions_angstrom": {"Ge": [[13.98, 1.84, 11.95], [0.98, 10.55, 1.24], [11.67, 7.33, 7.82], [0.37, 6.87, 8.28], [0.48, 7.67, 13.99], [14.68, 5.09, 5.29], [9.11, 6.11, 0.93], [5.41, 11.38, 6.01], [3.59, 9.62, 3.65], [1.54, 7.18, 2.63], [2.32, 7.91, 10.78], [12.01, 12.14, 9.55], [10.88, 0.71, 10.61], [6.55, 5.47, 14.26], [10.53, 13.57, 4.19]], "Se": [[1.82, 5.14, 8.87], [2.98, 13.21, 13.82], [5.77, 2.2, 7.81], [6.14, 7.66, 13.44], [13.58, 13.14, 14.56], [2.42, 7.07, 0.45], [9.6, 7.45, 9.06], [4.96, 12.08, 13.51], [12.64, 9.42, 7.12], [6.08, 13.82, 8.51], [0.32, 7.3, 5.95], [11.3, 6.29, 5.68], [1.42, 3.38, 6.06], [0.96, 1.37, 13.56], [11.41, 0.02, 2.26], [11.71, 2.23, 8.98], [9.84, 3.39, 3.31], [0.09, 9.08, 2.9], [6.87, 6.05, 1.81], [0.29, 10.03, 13.76], [0.69, 2.05, 4.21], [13.4, 6.54, 0.23], [11.86, 2.11, 3.26], [10.71, 5.44, 2.52], [3.57, 14.65, 1.01], [11.52, 11.39, 4.13], [0.84, 13.27, 5.31], [10.09, 10.25, 11.79], [0.14, 1.93, 9.76], [7.13, 4.48, 5.35], [4.67, 13.46, 5.05], [4.64, 2.45, 2.97], [8.76, 0.66, 6.75], [4.83, 3.88, 13.82], [4.73, 12.97, 10.17], [3.82, 6.31, 9.82], [12.65, 3.69, 12.48], [9.78, 12.08, 13.31], [3.75, 10.29, 7.31], [0.27, 2.93, 0.48], [3.32, 10.7, 1.57], [14.17, 0.47, 5.35], [12.58, 14.63, 12.0], [14.16, 12.74, 8.69], [6.16, 13.45, 12.05], [5.86, 10.09, 4.05], [12.49, 4.29, 5.83], [11.08, 11.08, 7.66], [0.29, 5.18, 2.92], [7.93, 0.94, 4.57], [11.01, 0.1, 6.17], [8.16, 13.37, 3.99], [10.0, 8.27, 0.4], [9.86, 5.43, 10.22], [1.01, 8.98, 9.12], [13.09, 6.04, 9.19], [0.77, 6.53, 11.97], [3.35, 9.69, 11.94], [3.58, 7.25, 3.82], [8.63, 9.27, 6.17], [6.44, 4.14, 10.87], [0.83, 12.87, 10.56], [12.33, 10.53, 11.27], [14.7, 12.65, 1.79], [9.97, 13.45, 9.77], [8.77, 4.8, 13.71], [9.14, 1.82, 11.88]], "Te": [[5.42, 9.97, 10.43], [2.08, 0.35, 10.19], [6.54, 4.68, 7.89], [11.42, 11.74, 0.44], [7.59, 11.35, 7.43], [9.65, 0.72, 14.21], [11.62, 7.42, 13.4], [9.57, 3.56, 8.43], [12.48, 2.87, 0.18], [1.94, 10.4, 5.51], [3.57, 4.1, 1.26], [6.6, 1.75, 10.19], [7.43, 1.54, 0.83], [2.86, 14.1, 6.69], [6.34, 7.37, 10.92], [4.62, 3.9, 5.02], [5.9, 14.05, 1.58], [9.37, 10.06, 3.89]]}}, "density": {"method": "The volume that VASP's r²SCAN+rVV10 gave after the learned potential's quench.", "known_error": "It was about 4% under the measured density in 32 chalcogenide glasses and films.", "g_per_cm3": 4.5}, "thermal_conductivity": {"method": "Calculated by the harmonic theory of Allen and Feldman, in r²SCAN+rVV10 without spin, by our plane-wave PAW DFT code. That relaxed the cell's atoms again at its volume, to 0.003 eV/Å, and found its force constants by perturbation theory, at 300 eV and Γ. They were interpolated to 4×4×4 wavevectors. The long-ranged forces of the Born charges are left out in this cell, where the filled and empty levels at that k-point, which may be a defect's, lie within 0.5 eV, and the levels there are smeared by 0.05 eV. A mode's diffusivity sums its couplings to the others by the heat flux, and we gave that sum's delta function a Gaussian's standard deviation of 0.34 meV, which is four spacings of the lower half of the modes. The modes have Bose–Einstein statistics, and the structure is frozen at every temperature. Anharmonicity, the long free paths of sound waves, any electrons' heat and a film's interfaces are left out.", "known_error": "It usually reads low, and it failed its check on changes. For about 35 chalcogenide glasses and films at room temperature, it gave a median of about 0.75 of the measured value, and 0.6 to 1.15 for eight in ten. Most bulk selenides read about 0.7, as did Ge₂Sb₂Te₅, the best-measured film, while one laboratory's films and two Te-rich glasses mostly read high. It followed the changes among bulk Ge–Ga–Se glasses, but among like tellurides it did worse than assuming none. Other temperatures are unchecked, and many such glasses soften or crystallise below 600 K.", "cautions": ["Some of these results are doubtful; see the notes after them."], "at_300_k_w_per_m_k": 0.124, "along_x_y_and_z_at_300_k_w_per_m_k": [0.115, 0.127, 0.129], "by_temperature_w_per_m_k": {"100 K": 0.116, "150 K": 0.12, "200 K": 0.122, "250 K": 0.123, "300 K": 0.124, "400 K": 0.124, "500 K": 0.125, "600 K": 0.125}, "notes_on_the_results": {"cautions": ["In this cell, some interpolated modes away from Γ are imaginary, and are left out."]}}, "run_times": ["r²SCAN+rVV10 relaxation, perturbation theory and Allen–Feldman sums in our DFT code (100 atoms): 1,209 s on 16 vCPUs (AMD EPYC)."]}